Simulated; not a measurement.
{"formula": "Mo2O4(P2O7)", "space_group": "Pnma", "property": "point defect", "of": {"defect": "N on O's site", "site": ["O", "4c", 0.414, 0.25, 0.8633]}, "method": {"name": "r²SCAN supercell at one k-point, searched from several starting structures in PBEsol, corrected for its size, and set against HSE06's band edges", "program": "VASP 6.6.1, with our DFT code for the band edges and the permittivity, our DFT code for the search for higher spins, and pydefect 0.10.1 for the correction", "known_error": "Twenty-four acceptors' levels were 0.26 eV from measured ones on average, and mostly too deep; formation energies were 0.5 eV off for Schottky and Frenkel pairs, nearly all in halides, and a like calculation of neutral oxygen vacancies was 0.8 eV off."}, "notes": ["N₂ and O₂ are taken as no richer than at 1000 K and 1 bar, and all else is at 0 K.", "The remaining notes are on the crystal's structure and ground state.", "A real form can lie above another if it is made at high pressure or temperature. DFT can also misrank two forms, as r²SCAN puts rutile above anatase, and hcp Co above bcc.", "In a wide-gap oxide of Ti, V, Nb, Ta, Mo or W, the gap in r²SCAN is typically 0 to 15% below the measured edge of absorption, by our tests."], "values": {"host_band_gap_eV": 4.22, "stable_charges": null, "transition_levels": [{"charges": "+1/0", "above_valence_band_eV": null, "below_conduction_band_eV": null}, {"charges": "0/-1", "above_valence_band_eV": 2.21, "below_conduction_band_eV": 2.01}], "formation_energy_with_fermi_level_at_valence_band_top_eV": {"+1": null, "0": 4.41, "-1": 6.62}, "formation_energy_with_fermi_level_in_mid_gap_eV": 4.41, "growth_for_these_energies": {"favours_the_defect": "most", "chemical_potentials_from_elements_at_0_K_eV": {"N": -1.03, "O": -1.1}, "in_equilibrium_with": ["N₂ gas at 1000 K and 1 bar", "solid Mo₃O₆(P₂O₇) (structure by analogy)", "solid Mo₂O₂(PO₄)(P₂O₇) from the Materials Project"]}, "unpaired_electrons": {"+1": null, "0": 1, "-1": 0}, "capture_of_a_carrier": {"charge_before": -1, "captures": "hole", "zero_phonon_line_eV": 2.21, "relaxation_energy_eV": null, "mean_phonon_energy_meV": null, "huang_rhys_factor": null, "classical_barrier_to_nonradiative_capture_eV": null, "emission_peak_if_radiative_eV": null, "emission_width_at_300_K_eV": null}}, "structure": {"cell": {"a": 12.681, "b": 6.315, "c": 10.621}, "sites": [["Mo", "4c", -0.0005, 0.25, 0.2231], ["Mo", "4c", 0.2498, 0.25, 0.4778], ["P", "4c", 0.0306, 0.25, 0.6883], ["P", "4c", 0.3436, 0.25, 0.9861], ["O", "4c", 0.046, 0.25, 0.0758], ["O", "4c", 0.107, 0.25, 0.5806], ["O", "4c", 0.112, 0.25, 0.3145], ["O", "4c", 0.3299, 0.25, 0.6019], ["O", "4c", 0.3363, 0.25, 0.3516], ["O", "4c", 0.4101, 0.25, 0.1006], ["O", "4c", 0.414, 0.25, 0.8633], ["O", "8d", 0.037, 0.0547, 0.7719], ["O", "8d", 0.2265, 0.5558, 0.4703]], "relaxed_in": "r²SCAN", "starting_structure": "a measured one from the Crystallography Open Database"}, "ground_state": {"method": "r²SCAN", "program": "our DFT code", "energy_above_hull_meV_per_atom": 17, "magnetic_order": "none"}, "notes_on_the_results": {"notes": ["Charges from +1 to −1 were calculated, in a supercell of 120 atoms whose images lie 12.4 Å apart. There, at one mean-value k-point, away from Γ, VASP relaxed eleven defect structures with PBEsol, and then, with r²SCAN, the best at each charge that the defect held. A relaxation stops, often at its first step in the second functional, once it is predicted to gain under 4 meV more in the first or 8 meV in the second, and that gain is counted. One that runs out of steps may have up to 50 meV left. The size correction (after Kumagai and Oba) uses a static permittivity of 5.9 to 10.5 by axis. Of three sites it is on the one that is lowest at a charge of −1, by 0.19 and 0.74 eV in PBEsol. Its other charges were started only there, and on another site its levels may differ. Of the nine sites that O has, only three were calculated.", "Aligned by the mean electrostatic potential, HSE06's valence-band top lies 0.76 eV below r²SCAN's, and its conduction-band bottom 0.35 eV above r²SCAN's, whose gap is 3.10 eV with the supercell's settings. Unless it is said below, a deep level stays put while those edges move, so its depth changes by that edge's shift.", "At a charge of −1, it has 2 P at 1.54 Å, where O had 2 P at 1.58 Å. At a charge of 0, with one unpaired electron and 56% of the atoms' spin on one N, it has 2 P at 1.59 Å, where O had 2 P at 1.58 Å, and lies 0.4 Å off the site. At a charge of +1, with two unpaired electrons and 53% of the atoms' spin on one N, it has 2 P at 1.66 Å, where O had 2 P at 1.58 Å.", "Where a closed shell's last filled and first empty orbitals lay close in energy and were at least partly localised, our DFT code relaxed it in r²SCAN both without spin and as a triplet. For the charge of +1, where they lay 0.12 eV apart, the triplet was then relaxed in VASP too, and there it lies 0.54 eV lower than the closed shell, and so takes its place. No state with opposed spins and no net moment was sought.", "At a charge of −1 the defect can capture a hole from the valence-band top, which frees 2.21 eV. The energy that the atoms then give to phonons is uncertain, since before they move the captured carrier may lie partly in a band, so it isn't given, and nor is what follows from it. Any error in HSE06's gap passes into these energies. The hole is taken from its band's edge, though by this method it first traps itself in this crystal, by 0.82 eV, which would lower the zero-phonon line by as much.", "This method gives each carrier all of its band edge's move from r²SCAN to HSE06, or none of it, though a carrier may really take a part. Carriers that several atoms near the defect share are given none, which may leave the calculated state too low at a charge of +1. That leaves the list of stable charges and the level (+1/0) unsettled.", "By this method, the last hole at a charge of +1 is bound hardly more deeply, if at all, than one that traps itself in the perfect crystal, which gains 0.82 eV with its self-interaction avoided. So it may belong or pass to the host, and that charge may not be stable. Each charge's spin was chosen at a k-point that splits degenerate levels, and in PBEsol unless another came close there or a triplet was run as above, so a higher one may be the true one. Only the nearest neighbours are listed, so longer bonds may be left out. In such a compound of Mo, HSE06's gap may be too wide as well as too narrow, and the levels' depths err with it. The edges' error also passes into the formation energies of charged states, and of those with a shallow or localised carrier.", "With two or more holes, this defect may have a lower structure than the search found, since the atoms around it can then bond or move in more ways than were tried. So the values that this is likeliest to change aren't given, and the others are for the structures that were found.", "The remaining notes are on the crystal's structure and ground state.", "The crystal lies 17 meV per atom above another structure of this formula, one built by analogy with a form of W₂P₂O₁₁, in space group Pnma too but with its atoms arranged differently."]}, "run_times": {"this_property": ["Our DFT code, r²SCAN single point (60 atoms, 12 k-points): 30 s on 4 vCPUs (AMD EPYC).", "Our DFT code, HSE06 single point with band energies (60 atoms, 12 k-points, bands at 2 k-points): 5.6 min on 32 vCPUs (AMD EPYC).", "Our DFT code, r²SCAN single point with band energies (60 atoms, 45 k-points, bands at 4 k-points): 19 s on 16 vCPUs (AMD EPYC).", "Our DFT code, r²SCAN DFPT Γ-point phonons, permittivity and Born charges with their ground state (60 atoms, 12 k-points, further k-points of its own for the field's response): 3.7 min on 16 vCPUs (AMD EPYC).", "pydefect, finite-size charge corrections, 13 runs: 2 to 3 s each on 4 vCPUs, summing to 37 s.", "Our DFT code, r²SCAN relaxation of a supercell's atoms, to compare its spins, 2 runs (120 atoms, 1 k-point): 4.8 min (3 steps) and 13 min (spin-polarised, 4 steps) on 4 vCPUs (Intel Xeon).", "Its runs, timed or not, include those on the perfect crystal, and any on an element, but not those behind its hull of competing phases."]}}